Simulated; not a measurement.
{"material": "GaN with Ca on 8.33% of the cation sites and Ti on 8.33% of the cation sites, as a (0001) film at -2% biaxial strain", "series": ["GaN with 4 X on cation sites and 4 Ti on cation sites, in a cell of 48 formula units, as a film at -2% strain: the element X changes", "GaN with 4 Ca on cation sites and 4 Ti on cation sites, in a cell of 48 formula units, as a film: the strain changes", "GaN with 4 Ca on cation sites and 4 X on cation sites, in a cell of 48 formula units, as a film at -2% strain: the element X changes", "GaN with n Ca on cation sites and n Ti on cation sites, in a cell of 48 formula units, as a film at -2% strain: the number n changes"], "method": "Plane-wave PAW DFT in our DFT code, with static nuclei, in a neutral periodic cell of 48 formula units, Ga40Ca4Ti4N48. Structures were searched with the learned potential PET-MAD, which also proposed the steps, and relaxed on r²SCAN+rVV10's forces at the k-point (¼, ¼, ¼). Values in r²SCAN, PBEsol and LDA are each relaxed again in that functional, on its own lattice, and HSE06's are single points on the r²SCAN+rVV10 structures. Energies, gaps and charges are taken on four k-points that include Γ, after a search for lower electronic states, which also tries spin in the main method, and in the others if the gap is narrow. A gap is between the last filled and the first empty level there, a defect's included. The smooth cutoff is centred at 570 eV, or 510 eV in HSE06. The film is a bulk cell with no surfaces, whose plane is held at this strain from the same composition's stress-free wurtzite phase (positive is tensile). Its height is free. The cations are in one fixed quasi-random arrangement. Coordinations are Hoppe's effective ones, with their weighted bond lengths. The layered structure is the wurtzite's own cell, relaxed with each column's mean buckling held at zero, so it needn't be a minimum. Two cells' levels are lined up by the mean electrostatic potential at their N atoms. There is no vibrational, surface or interface energy.", "known_errors": ["The checks against measurements give mean differences, for r²SCAN+rVV10 unless another method is named. Our marks were set beforehand. A value's is in brackets, and changes between compositions or stresses have to be within 50% of their size, with 80% going the right way.", "The lattice constant a, against AlScN and GaScN films: 0.8% off on 13 values (mark 1%); the changes are 31% off; 9 of 9 go the right way. This met our marks.", "The ratio c/a, against AlScN, AlBN, GaScN and ZnMgO films: 0.9% off on 20 values (mark 1.5%); the changes are 33% off; 12 of 12 go the right way. This met our marks.", "The HSE06 gap, against AlScN, AlBN, AlYN and ZnMgO films: 12% off on 13 values (mark 10%); the changes are 39% off; 7 of 8 go the right way. This missed our marks.", "The dopant's share past which rock salt is lower than wurtzite, against where it first appears in films: 33% off on 4 values (mark 25%). This missed our marks. It's 49% against 35 to 40% in AlScN, 37% against 58% in ZnMgO, and 19% against 30% in AlCrN.", "Other dopants weren't checked, nor the effects of vacancies or strain.", "VASP's r²SCAN+rVV10 differs by 1% on 7 energies (of 339 meV per formula unit on average).", "In undoped crystals, on 33 energies (of 350 meV per formula unit on average), the differences from the RPA are 3% for r²SCAN+rVV10, 5% for r²SCAN, 9% for PBEsol, 6% for LDA and 4% for HSE06.", "A doped cell's stress-free phases are searched twice, the second time harder. So a lower form may remain.", "Another quasi-random arrangement of the dopants changed 36 energies between phases by 5% on average, and 27 meV per formula unit at most."], "energy_over_the_wurtzite_phase_meV_per_formula_unit": {"layered hexagonal (held flat)": {"r²SCAN+rVV10": 568.6, "r²SCAN": 556.0, "PBEsol": 534.7, "LDA": 561.6, "HSE06": 568.2, "methods_agree_on_the_sign": "yes"}}, "lowest_of_these": {"r²SCAN+rVV10": "wurtzite", "r²SCAN": "wurtzite", "PBEsol": "wurtzite", "LDA": "wurtzite", "HSE06": "wurtzite"}, "changes": {"from": "GaN with Ca on 8.33% of the cation sites and Ti on 8.33% of the cation sites, as a (0001) film at 0% biaxial strain", "the layered hexagonal (held flat) phase's energy over the wurtzite phase's, in meV per formula unit": {"r²SCAN+rVV10": 111.2, "r²SCAN": 100.4, "PBEsol": 105.0, "LDA": 114.6, "HSE06": 103.1, "methods_agree_on_the_sign": "yes"}, "the wurtzite phase's gap, in eV": {"r²SCAN+rVV10": -0.02, "r²SCAN": -0.03, "PBEsol": 0.0, "LDA": -0.03, "HSE06": -0.04, "methods_agree_on_the_sign": "too close to tell"}, "the wurtzite phase's last filled and first empty levels, in eV": {"HSE06": [0.02, -0.02]}}, "phases": {"wurtzite": {"search": "PET-MAD relaxed 17 starts, of which 17 kept this phase, and r²SCAN+rVV10 refined 1.", "r²SCAN+rVV10": {"a_A": 3.174, "c_A": 5.277, "c_over_a": 1.662, "mean_u": 0.3741, "least_and_most_buckling_of_a_column_A": [0.45, 0.74], "volume_per_cation_site_A3": 23.02, "by_element": {"Ga": {"coordination": 3.9, "bond_A": 1.932, "bader_charge_e": 1.66}, "Ca": {"coordination": 4.0, "bond_A": 2.234, "bader_charge_e": 1.44}, "Ti": {"coordination": 3.9, "bond_A": 1.926, "bader_charge_e": 2.04}, "N": {"coordination": 3.8, "bond_A": 1.937, "bader_charge_e": -1.67}}, "mean_stress_in_the_plane_GPa": -7.7}, "r²SCAN": {"a_A": 3.181, "c_A": 5.288}, "PBEsol": {"a_A": 3.178, "c_A": 5.284}, "LDA": {"a_A": 3.148, "c_A": 5.237}, "gap_eV": {"r²SCAN+rVV10": 2.01, "r²SCAN": 2.01, "PBEsol": 1.72, "LDA": 1.69, "HSE06": 2.94}}, "layered hexagonal (held flat)": {"r²SCAN+rVV10": {"a_A": 3.174, "c_A": 5.256, "c_over_a": 1.656, "mean_u": 0.5, "least_and_most_buckling_of_a_column_A": [0.0, 0.0], "volume_per_cation_site_A3": 22.93, "by_element": {"Ga": {"coordination": 3.1, "bond_A": 1.836, "bader_charge_e": 1.66}, "Ca": {"coordination": 3.9, "bond_A": 2.174, "bader_charge_e": 1.4}, "Ti": {"coordination": 3.7, "bond_A": 1.896, "bader_charge_e": 2.06}, "N": {"coordination": 3.0, "bond_A": 1.849, "bader_charge_e": -1.67}}, "mean_stress_in_the_plane_GPa": -25.5}, "r²SCAN": {"a_A": 3.181, "c_A": 5.366}, "PBEsol": {"a_A": 3.178, "c_A": 5.295}, "LDA": {"a_A": 3.148, "c_A": 5.21}, "gap_eV": {"r²SCAN+rVV10": 2.1, "r²SCAN": 2.02, "PBEsol": 1.64, "LDA": 1.81, "HSE06": 2.9}, "last_filled_and_first_empty_levels'_shifts_from_the_wurtzite_phase_eV": {"HSE06": [0.05, 0.01]}}}, "r²SCAN+rVV10_structure_of_the_wurtzite_phase": {"cell_A": [[9.522, 0.0, 0.0], [0.0, 10.995, 0.0], [0.0, 0.0, 10.553]], "fractional_positions": {"Ga": "0.9986 0.9998 0.9992; 0.1655 0.2477 0.9961; 0.0010 0.1647 0.2497; 0.1604 0.4086 0.2534; 0.0000 0.9993 0.5010; 0.1656 0.2515 0.5005; 0.9980 0.1668 0.7485; 0.1647 0.4126 0.7450; 0.0043 0.5004 0.9953; 0.1597 0.7542 0.0067; 0.9974 0.6661 0.2565; 0.1629 0.9211 0.2512; 0.9973 0.5010 0.5057; 0.1606 0.7532 0.4996; 0.0000 0.6676 0.7476; 0.1601 0.9163 0.7545; 0.3319 0.9962 0.9962; 0.5003 0.2550 0.0022; 0.3321 0.1690 0.2441; 0.5021 0.4100 0.2536; 0.4996 0.2484 0.4957; 0.3330 0.1593 0.7536; 0.3284 0.4947 0.0153; 0.5032 0.7481 0.0039; 0.5040 0.9237 0.2557; 0.5046 0.7513 0.4980; 0.4996 0.9131 0.7491; 0.8325 0.2547 0.9928; 0.6672 0.1641 0.2549; 0.6696 0.9982 0.5035; 0.8351 0.2472 0.5005; 0.6663 0.1668 0.7423; 0.8357 0.4178 0.7498; 0.6672 0.5011 0.9978; 0.8381 0.7491 0.9945; 0.8341 0.9205 0.2565; 0.6735 0.5010 0.5018; 0.8367 0.7526 0.5036; 0.6722 0.6696 0.7456; 0.8392 0.9151 0.7478", "Ca": "0.3335 0.0082 0.5038; 0.4994 0.4078 0.7498; 0.3320 0.6682 0.7698; 0.6654 0.0059 0.9903", "Ti": "0.3303 0.6683 0.2323; 0.3292 0.5005 0.4853; 0.8360 0.4148 0.2482; 0.6717 0.6687 0.2512", "N": "0.9970 0.0016 0.1851; 0.1625 0.2493 0.1810; 0.0006 0.1666 0.4349; 0.1561 0.4179 0.4352; 0.9999 0.0044 0.6853; 0.1664 0.2464 0.6871; 0.9974 0.1674 0.9353; 0.1692 0.4155 0.9349; 0.9994 0.4996 0.1855; 0.1583 0.7512 0.1936; 0.9963 0.6625 0.4381; 0.1481 0.9094 0.4279; 0.0013 0.4990 0.6890; 0.1503 0.7585 0.6796; 0.0043 0.6638 0.9366; 0.1628 0.9161 0.9430; 0.3336 0.9990 0.1872; 0.5044 0.2479 0.1877; 0.3301 0.1955 0.4202; 0.5083 0.4200 0.4384; 0.3283 0.9937 0.7130; 0.4952 0.2220 0.6714; 0.3351 0.1677 0.9413; 0.4957 0.4241 0.9645; 0.3296 0.4940 0.2061; 0.5072 0.7512 0.1942; 0.3324 0.6712 0.4227; 0.5186 0.9085 0.4328; 0.3122 0.4942 0.6547; 0.5167 0.7534 0.6763; 0.3292 0.6638 0.9934; 0.4802 0.8995 0.9309; 0.6706 0.0013 0.2019; 0.8335 0.2525 0.1851; 0.6696 0.1669 0.4384; 0.8364 0.4142 0.4304; 0.6711 0.9978 0.6916; 0.8349 0.2530 0.6837; 0.6644 0.1978 0.9211; 0.8365 0.4224 0.9378; 0.6703 0.5012 0.1913; 0.8343 0.7505 0.1869; 0.6736 0.6648 0.4307; 0.8354 0.9163 0.4409; 0.6867 0.5089 0.6795; 0.8370 0.7505 0.6859; 0.6682 0.6663 0.9374; 0.8537 0.9055 0.9278"}}, "run_times": ["one phase's search with PET-MAD, and its r²SCAN+rVV10 relaxations in our DFT code, 2 runs (96 atoms): 123 to 170 s each on 8 vCPUs (AMD EPYC).", "one phase's r²SCAN+rVV10 relaxations in our DFT code as a clamped film, with starts and steps from PET-MAD (96 atoms): 115 s on 8 vCPUs (AMD EPYC).", "one route's r²SCAN+rVV10 relaxations and elastic bands in our DFT code, with starts and steps from PET-MAD (96 atoms): 1,365 s on 8 vCPUs (AMD EPYC 9755).", "r²SCAN+rVV10 single points in our DFT code, with a search for lower electronic states and Bader charges (96 atoms): 631 s on 8 vCPUs (AMD EPYC 9755).", "the phases, bands and saddle relaxed again in r²SCAN, in our DFT code, with steps from PET-MAD (96 atoms): 831 s on 8 vCPUs (AMD EPYC 9755).", "r²SCAN single points in our DFT code, with a search for lower electronic states (96 atoms): 350 s on 8 vCPUs (AMD EPYC 9755).", "the phases, bands and saddle relaxed again in PBEsol, in our DFT code, with steps from PET-MAD (96 atoms): 646 s on 8 vCPUs (AMD EPYC 9755).", "PBEsol single points in our DFT code, with a search for lower electronic states (96 atoms): 78 s on 8 vCPUs (AMD EPYC 9755).", "the phases, bands and saddle relaxed again in LDA, in our DFT code, with steps from PET-MAD (96 atoms): 579 s on 8 vCPUs (AMD EPYC 9755).", "LDA single points in our DFT code, with a search for lower electronic states (96 atoms): 100 s on 8 vCPUs (AMD EPYC 9755).", "HSE06 single points in our DFT code, with a search for lower electronic states (96 atoms): 32 s on one H100."]}